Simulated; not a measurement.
{"formula": "Li3ZrCl7", "space_group": "Cm", "property": "spin–orbit splittings at the band edges", "method": {"name": "r²SCAN with spin–orbit coupling", "program": "dft", "known_error": "In our tests on 11 semiconductors with no atom heavier than tellurium, r²SCAN's split-off energies were typically 5% under the measured ones (in Carrier and Wei, arXiv:cond-mat/0403409), while its gaps are usually too narrow, and its spin splittings have had only one test against measurement (Sakano et al., arXiv:1205.3005)."}, "notes": ["The bands, and so the gap, were made self-consistent with spin–orbit coupling, with no atom moved.", "The remaining notes are on the crystal's structure and ground state.", "The gap of a halide in r²SCAN+rVV10 is typically 25 to 35% too narrow, by our tests."], "caution": "Some of these results are doubtful; see the notes after them.", "values": {"r²SCAN_gap_without_the_coupling_eV": 3.69, "r²SCAN_gap_with_the_coupling_eV": 3.68, "valence_top_at": "Γ", "conduction_bottom_at": "Γ", "valence_spin_splitting_meV": 5, "valence_spin_splitting_coefficient_α_eV_Å": "under 0.05", "conduction_spin_splitting_meV": 0, "conduction_spin_splitting_coefficient_α_eV_Å": "under 0.05"}, "structure": {"cell": {"a": 12.584, "b": 7.516, "c": 6.292, "beta": 93.14}, "sites": [["Li", "2a", 0, 0, 0], ["Li", "4b", 0.0859, 0.2455, 0.4812], ["Zr", "2a", 0.6787, 0, 0.0813], ["Cl", "2a", -0.0004, 0, 0.3614], ["Cl", "2a", 0.5153, 0, 0.3012], ["Cl", "2a", 0.8203, 0, 0.8365], ["Cl", "4b", 0.078, 0.2663, 0.8528], ["Cl", "4b", 0.2499, 0.2633, 0.3065]], "relaxed_in": "r²SCAN+rVV10", "starting_structure": "a calculated one from the Alexandria database"}, "ground_state": {"method": "r²SCAN+rVV10", "program": "dft", "energy_above_hull_meV_per_atom": 65, "magnetic_order": "none"}, "notes_on_the_results": {"notes": ["Without the coupling, the conduction edge at Γ has three levels within 167 meV. With it, the second pair of levels there lies 142 meV higher than the first, and the third 208 meV higher. The closest fit to one threefold level has a split-off energy of 85 meV, with the reverse of the coupling's sign in p orbitals. That doesn't count as a value, since unrelated levels can fit an energy so far under their spread by chance.", "Without the coupling, the valence edge isn't a threefold level that lies clear of the other bands, so it gets no split-off energy.", "Spins at the valence edge: the band's two branches lie 5.0 meV apart. The edge lies 0.070 Å⁻¹ from Γ, where time reversal makes them meet, and under 1 meV higher than the band there. Near Γ they have no splitting that is linear in k, or one with a coefficient under 0.05 eV Å. The fit gives about 0.040, which is too small to be resolved here.", "Spins at the conduction edge: the band's two branches lie within 1 meV of each other. Near Γ they have no splitting that is linear in k, or one with a coefficient under 0.05 eV Å. The fit gives about 0.022, which is too small to be resolved here."]}, "run_times": {"this_property": ["r²SCAN single point, 2 runs (11 atoms): 14 s (30 k-points) and 22 s (126 k-points) on 4 vCPUs (Intel Xeon).", "r²SCAN single point with band energies (11 atoms, 30 k-points, bands at 77 k-points): 14 s on 16 vCPUs (Intel Xeon).", "r²SCAN single point with band energies (11 atoms, 30 k-points, bands at 25 k-points): 30 s on 4 vCPUs (Intel Xeon).", "r²SCAN+SOC single point with band energies (11 atoms, 30 k-points, with a search for the band edges over many further k-points): 38 s on 16 vCPUs (Intel Xeon).", "Together these used 18 vCPU-minutes."]}}